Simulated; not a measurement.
{"film": "amorphous In–Zn oxide (In:Zn = 1:1)", "defect": "one added H", "series": "Added H atoms in amorphous In–Zn oxide (In:Zn = 1:1), from site to site", "method": "Plane-wave PAW DFT in our DFT code, at the one k-point (¼, ¼, ¼) and at the film's own fixed lattice. r²SCAN found the structures, with the middle of a smooth cutoff at 330 eV in the searches and then at 540 eV. HSE06, DD-PBE0 and HISS are single points at those structures, at 510 eV. DD-PBE0 has 1/ε∞ = 0.248 of exact exchange, by the film's calculated ε∞, and HISS is a double range-separated hybrid. An even number of electrons was relaxed without spin, and then tested for a lower magnetic state in r²SCAN, but in the hybrids only at saddles with a narrow gap. \"HSE06, relaxed\" is no single point, but has each structure converged again in HSE06. At each charge DFT relaxed starting structures about the site, and for a full shell that stayed there a learned potential proposed more. The lowest form at the site was taken, which needn't be the lowest in the cell. Where hops were searched, it then settled, step by step, into any lower minimum that it reaches with its electrons kept, either over less than 0.2 eV or, if that minimum is no hop away, by a way no higher than its lowest hop. Values are for the settled form unless they say otherwise. H was searched throughout one sphere, of radius 3.5 Å about an O, so its forms lie at different places. At +1 it's a hydroxyl. At −1 it was searched as H⁻ on metal, and separately as a hydroxyl beside two electrons that metals trap within 4.2 Å of the H, and a level takes the lower of those in each method unless it says otherwise. That second search mostly began by drawing two metals together as the O between them made way. It had no learned potential, hops or settling, so how fast its form arises is unknown, and charge 0 wasn't started from it. A formation energy has the Fermi level at the conduction edge, counts O from ½O₂ and H from ½H₂ at rest, and has Kumagai and Oba's correction for a charge's images. A level (q/q′) is the Fermi level at which those charges tie. Levels are counted from the same method's conduction edge in the perfect cell, with its atoms at rest, so a negative one is in the gap and a positive one in the band. That edge is at Γ, from a 2×2×2 mesh. Electrons that spread over more than a quarter of the atoms are the band's, and give no value. Atoms' shares and charges, lengths and harmonic wavenumbers are r²SCAN's. A free energy adds the ideal gas and three modes for each atom that comes or goes, and no other change in the film's vibrations or edges. To see whether the glass itself had relaxed, each full shell's form was undone, with any missing O put back in the best of up to 25 holes. A form one hop away wasn't, and may include such a gain. It's the end of one of the lowest few hops, and others may end lower. In, Ga and Zn count as bonded to O within 2.65, 2.35 and 2.5 Å, and to H within 2.45, 2.2 and 2.25. A bond to O is broken or made if it passes that by 0.15 Å on both sides. Coordinates are in Å from the O, the vacant site, the H or the middle of two H.", "film's_making": "The film is modelled by 7 cubic, periodic and stoichiometric cells of 162 atoms, with no surface and no hydrogen of their own. A learned potential cooled each from a melt, at 10 K/ps from 1,900 to 700 K, at no pressure. 5 more of this film's cells were dropped for beginning to crystallise. r²SCAN relaxed the cells to zero pressure, though a cube keeps a shear stress of about 1 GPa, and aged them: it put a vacancy (neutral, and +2) or a proton at each O, or a hydride beside each metal atom, relaxed, undid that and relaxed again, and kept any form that was over 0.04 eV lower with no O–O or metal–metal bond. A wider search can still find lower ones. A sputtered or ALD film isn't made so, and its structure may differ.", "known_errors": "At 34 sites r²SCAN's search was repeated with twice the effort and another seed. Of their 60 forms, 49 kept their energy within 0.05 eV. Seven came out lower, by up to 0.4 eV (about 30% of r²SCAN's gap), and four higher, by up to 0.75. Forms in five compositions were relaxed again in cells eight times as large, in r²SCAN at the lower cutoff and with no new search. Some bare vacancies then gave their electrons to the band, and fell by 0.4 to 1.5 eV (30% of r²SCAN's gap or more), so the small cell can hold forms that a film wouldn't. They were all three neutral ones whose filled level lay within 0.3 eV of the conduction edge, three of 13 from there to 0.7, and seven of nine at +1 within 0.6, but none of 13 deeper forms. With electrons kept at the defect, 39 levels moved by 0.05 eV (root mean square; 4% of that gap), and 81 formation energies by 0.06, but 20 others, in which more than five atoms move over 0.5 Å, by 0.18 (15%). At the same structures, 16 r²SCAN levels differed in VASP by 0.04 eV, and 40 formation energies by 0.07 (root mean squares; 3 and 5% of the gap). From each method's conduction edge, 29 levels lay on average 0.57 eV higher in r²SCAN than in the RPA with G₀W₀'s edge, and 0.40 higher in HSE06 (19 and 14% of G₀W₀'s gap). DD-PBE0's and HISS's differed from the RPA's by 2 and 5% of it (root mean squares), though their gaps are 17% wider. Those tests were made before the hydroxyl was searched at −1. With about twice the starts its energy stayed within 0.05 eV at 17 of 24 sites, fell at six, by up to 0.3 eV (about 25% of r²SCAN's gap), and rose at one, by 0.4. A site then also starts from the whole cell's other minima, which lowered about one in eight, by a median of 0.3 eV and up to 1.2. Others may be missed by as much. In cells eight times as large, 20 forms with two electrons trapped beside one H were relaxed again too. Five of the nine whose filled level lay over r²SCAN's conduction edge or within 0.3 eV of it gave them to the band, but none of 11 deeper ones. With their electrons kept, their levels moved by 0.05 eV (root mean square; 3% of r²SCAN's gap). With the hydroxyl, 13 r²SCAN levels differed in VASP by 0.02 eV (2% of the gap), and 11 lay on average 0.57 eV over the RPA's, HSE06's 0.36 over, DD-PBE0's 0.04 under and HISS's 0.06 over (19, 12, 1 and 2% of G₀W₀'s gap). The correction for images puts its whole charge at the H, which by a model of two point charges lowers its level by about 0.02 eV.", "lab_check": "We found no measured thermodynamic level or formation energy of this defect in an amorphous film, so those and their trends with composition are unchecked. r²SCAN and HSE06 make H a shallow donor in crystalline ZnO, In₂O₃ and β-Ga₂O₃, as H or muonium is observed to be, while DD-PBE0 and HISS put its (+1/−1) level 0.3 eV under β-Ga₂O₃'s conduction edge. In dense amorphous InGaZnO₄ each method makes the lowest H⁺ stabler than the lowest H⁻ up to the conduction edge, in all eight cells, and in HSE06 no neutral atom was stable at any of 58 sites, as measured carriers and muons imply. A hydroxyl beside two trapped electrons, which was searched after that check, is stabler than the cell's lowest H⁺ at the edge in one of them in DD-PBE0 and HISS, and in none in r²SCAN or HSE06. With no bar set, H⁻'s filled level there (at the 50 or so sites where it stood out from the valence band) was on average 27% shallower in HSE06 than a measured state that grows with H but may be OH's, and 3 to 6% deeper in HISS and DD-PBE0. Five of hydrogen's harmonic wavenumbers in crystalline ZnO and In₂O₃ were 5.3% from measured ones in r²SCAN (root mean square, with the stretches' anharmonicity taken out), which just misses our bar of 5%. HSE06's gap of amorphous InGaZnO₄ is 21% under measured ones, and DD-PBE0's and HISS's are 8 to 9% over.", "cell": {"atoms": "In36 Zn36 O90", "side_Å": 12.81, "film's_density_g/cm³": 6.32}, "site": "cell 7, site 147, an O that was chosen at random, apart from its cell's others", "cell's_gap_eV": {"r²SCAN": 0.79, "HSE06": 1.88, "DD-PBE0": 2.55, "HISS": 2.76, "HSE06, relaxed": 1.96}, "calculated_static_permittivity_in_the_correction": 14.6, "charges": [{"charge": "+1", "starting_structures": "50, of which 11 went to another place or bonding", "hydrogen_is": "a hydroxyl", "hydrogen": [{"nearest_O_Å": 0.987, "next_O_Å": 1.9, "between_those_O_Å": 2.85, "nearest_O's_metals": "Zn at 2.07 Å (4 O), Zn at 2.07 Å (4 O), Zn at 2.07 Å (4 O)", "Bader_charge_e": 0.6}], "from_the_chosen_site_Å": 2.58, "film's_change": {"furthest_move": "O by 0.78 Å", "move_over_0.5_Å": "1 O and 1 In", "bonds_broken": "1 In–O"}, "atoms_within_3.5_Å_xyz": "H 0.00 0.00 0.00; O -0.85 0.29 0.40; O 1.44 -0.16 -1.23; Zn 0.07 1.88 1.35; Zn -1.99 -0.60 -1.09; Zn -1.59 -1.18 1.65; O 1.92 0.93 1.55; O 0.11 -1.96 1.93; Zn 0.88 -1.95 -1.89; O 0.07 2.84 -0.38; In 1.17 1.73 -2.09; Zn 2.96 0.05 -0.04; O -1.01 -1.77 -2.24; In 1.76 -0.91 2.62; O -2.89 -1.78 0.27", "H's_wavenumbers_cm⁻¹": [3315, 1148, 836], "formation_energy_eV": {"r²SCAN": -1.06, "HSE06": -0.97, "DD-PBE0": -0.68, "HISS": -0.62, "HSE06, relaxed": -0.94}, "of_which_the_images'_correction_in_r²SCAN_eV": 0.09, "to_add_for_a_free_energy_eV": {"for its H, against 0.05 bar of H₂": {"100 °C": 0.45}}}, {"charge": "0", "searched_without": "any start from the hydroxyl beside trapped electrons, which with one electron may be a form too, and the lowest", "starting_structures": "2, of which 1 trapped their charge elsewhere in the film and 1 gave electrons to the conduction band", "no_form": "r²SCAN found none here, and the hybrids weren't tried."}, {"charge": "−1", "searched_as": "H⁻ on metal", "starting_structures": "45, of which 10 gave electrons to the conduction band", "hydrogen_is": "H on metal", "hydrogen": [{"nearest_O_Å": 2.468, "its_metals": "Zn at 1.61 Å (3 O), In at 2.04 Å (6 O)", "Bader_charge_e": -0.44}], "from_the_chosen_site_Å": 2.47, "film's_change": {"furthest_move": "O by 1.65 Å", "move_over_0.5_Å": "5 O, 3 In and 1 Zn", "bonds_broken": "5 In–O and 2 Zn–O", "bonds_made": "3 In–O and 2 Zn–O"}, "atoms_within_3.5_Å_xyz": "H 0.00 0.00 0.00; Zn -1.33 -0.61 0.67; In 2.00 -0.29 0.27; O 1.36 -0.71 -1.93; O 1.04 0.45 2.40; O -0.92 1.39 -2.08; In 0.68 2.31 -1.17; Zn -0.30 1.75 2.04; Zn -0.39 -0.25 -2.81; O -2.38 0.91 1.47; O -0.60 2.85 0.49; O 1.60 -2.48 0.18; O 2.25 1.95 0.21; O -1.05 -1.78 2.24; O -2.33 -2.15 -0.09; Zn 0.57 -2.85 1.78", "H's_wavenumbers_cm⁻¹": [1580, 810, 640], "formation_energy_eV": {"r²SCAN": 1.54, "HSE06": 1.4, "DD-PBE0": 1.09, "HISS": 0.99, "HSE06, relaxed": 1.35}, "of_which_the_images'_correction_in_r²SCAN_eV": 0.07}, {"charge": "−1", "searched_as": "a hydroxyl beside two trapped electrons", "starting_structures": "100, of which 83 gave electrons to the conduction band, 3 went to another place or bonding and 2 trapped their charge elsewhere in the film, but the structure given came from a search of the whole cell, whose runs are in that one's record", "hydrogen_is": "a hydroxyl", "hydrogen": [{"nearest_O_Å": 0.985, "next_O_Å": 1.91, "between_those_O_Å": 2.88, "nearest_O's_metals": "In at 2.17 Å (5 O), Zn at 2.18 Å (5 O), In at 2.36 Å (5 O)", "Bader_charge_e": 0.6}], "trapped_electrons": {"of_the_highest_filled_level": "In with 4 O has 20% (and gains 0.69 e), Zn with 3 O has 17% (and gains 0.41 e)", "closest_of_those_metals": "In–Zn at 2.63 Å, against 3.23 in the perfect film"}, "from_the_chosen_site_Å": 3.11, "film's_change": {"furthest_move": "O by 2.91 Å", "move_over_0.5_Å": "4 O, 2 Zn and 1 In", "bonds_broken": "3 In–O and 3 Zn–O", "bonds_made": "3 In–O and 5 Zn–O"}, "atoms_within_3.5_Å_xyz": "H 0.00 0.00 0.00; O -0.10 0.29 0.94; O -0.19 -0.61 -1.80; Zn 1.77 -0.78 -1.55; Zn -1.98 1.37 0.71; In -0.21 -1.57 2.05; O 2.03 -1.91 -0.01; In 1.51 1.79 1.79; O -1.68 2.27 -1.06; In -0.46 1.18 -2.81; O 1.41 2.82 -0.02; O -1.80 -2.46 1.12; O -3.32 0.07 0.04; In 2.51 1.75 -1.67", "H's_wavenumbers_cm⁻¹": [3360, 1001, 873], "trapped_electrons'_Kohn–Sham_level_eV": {"r²SCAN": -0.25, "HSE06": -0.85, "DD-PBE0": -1.49, "HISS": -1.4, "HSE06, relaxed": -0.87}, "formation_energy_eV": {"r²SCAN": 0.64, "HSE06": 0.47, "DD-PBE0": 0.17, "HISS": 0.24, "HSE06, relaxed": 0.44}, "of_which_the_images'_correction_in_r²SCAN_eV": 0.07}], "level_(+1/−1)_from_the_conduction_edge_eV": {"r²SCAN": 0.85, "HSE06": 0.72, "DD-PBE0": 0.42, "HISS": 0.43, "HSE06, relaxed": 0.69}, "that_level_with_each_form_at_−1_eV": {"searched as H⁻ on metal": {"r²SCAN": 1.3, "HSE06": 1.18, "DD-PBE0": 0.88, "HISS": 0.81, "HSE06, relaxed": 1.15}, "searched as a hydroxyl beside two trapped electrons": {"r²SCAN": 0.85, "HSE06": 0.72, "DD-PBE0": 0.42, "HISS": 0.43, "HSE06, relaxed": 0.69}}, "stable_charge_at_the_conduction_edge,_before_any_hop": {"r²SCAN": "+1", "HSE06": "+1", "DD-PBE0": "+1", "HISS": "+1", "HSE06, relaxed": "+1"}, "those_methods_agree_on_it": true, "notes": ["In the first form at −1, the film doesn't go back once the defect is undone, but in r²SCAN stays 0.48 eV over where it began.", "In the second form at −1, in r²SCAN, the highest filled level lies over the conduction edge or within 0.3 eV of it, so in a larger cell the band may take its electrons.", "In the second form at −1, the film doesn't go back once the defect is undone, but in r²SCAN stays 1.75 eV over where it began."], "note_on_the_runs": "A run of rough relaxations has up to four, with the time of all and the steps of the longest.", "run_times": ["rough r²SCAN relaxations of a search, in our DFT code, 30 runs (162 to 163 atoms): 76 to 454 s each on 8 vCPUs (AMD EPYC).", "relaxations with a learned potential, and not DFT, 2 runs (163 atoms): 6 to 7 s each on one shared H100.", "r²SCAN relaxation and single point, in our DFT code, 4 runs (162 to 163 atoms): 177 to 317 s each on 8 vCPUs (AMD EPYC, Intel Xeon).", "single points in HSE06, DD-PBE0, HISS, with the search for lower states, in our DFT code, 3 runs (162 to 163 atoms): 48 to 60 s each on one H200.", "HSE06 relaxation and single point, in our DFT code, 3 runs (162 to 163 atoms): 21 to 28 s each on one H200.", "r²SCAN force constants by finite differences, in our DFT code, 3 runs (163 atoms): 217 to 416 s each on 8 vCPUs (AMD EPYC).", "the molecule H₂ in each method, in our DFT code (2 atoms): 56 s on one H200.", "rough r²SCAN relaxations of a search, in our DFT code, 27 runs (162 to 163 atoms): 106 to 2,214 s each on 4 vCPUs (AMD EPYC, Intel Xeon).", "single points in HSE06, DD-PBE0, HISS, with the search for lower states, in our DFT code (163 atoms): 62 s on one H100.", "HSE06 relaxation and single point, in our DFT code (163 atoms): 23 s on one H100.", "rough r²SCAN relaxations of a search, in our DFT code (162 atoms): 11 s on one H200.", "r²SCAN relaxation and single point, in our DFT code (162 atoms): 11 s on one H200.", "single points in r²SCAN, HSE06, DD-PBE0, HISS, with the search for lower states, in our DFT code (162 atoms): 129 s on one H200.", "single points in HSE06, with the search for lower states, in our DFT code (162 atoms): 36 s on one H200."]}